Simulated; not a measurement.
{"material": "amorphous Al₂O₃ on In₂AsP", "family": "amorphous insulators on silicon, germanium and other cubic channels", "design": {"channel": "In2AsP", "host": "Al", "guest": null, "share": 0.4, "nitrogen": 0}, "what": "one periodic stack of amorphous Al₂O₃ and In₂AsP(001), with two interfaces", "formula": "Al70In48As20O117P20", "method": "A stack is periodic, with two abrupt interfaces on In₂AsP(001), and has no native oxide, interlayer, hydrogen or fixed charge. Both of the channel's faces end in In. The insulator has just enough extra anions to take the electrons of the faces' cut bonds. The channel is an unstrained, ordered cell of eight atoms, and not a random alloy. The insulator was melted and quenched between the faces by the learned potential PET-MAD, with every mass set to 25 u, under restraints that keep the channel whole, its back bonds free of anions, the anions apart and the film unpolarised. Then r²SCAN relaxed it for up to about eight steps at one k-point, with the channel's inner planes held, and lined up the two sides by the potentials at their atoms. The insulator's edges are medians over 6 cells of the glass alone, which PET-MAD quenched and r²SCAN relaxed. They are from PBE0 with 1/ε∞ of exact exchange, in one snapshot of PET-MAD's zero-point and 300 K vibrations. The channel's edges are HSE06's at r²SCAN's lattice, with the valence edge raised as spin–orbit coupling raises r²SCAN's. The code is our DFT code, but for the channel's lattice and spin–orbit shift and the glass's ε∞, which are VASP's.", "check_against_measurements": {"summary": "This method failed its check, against internal photoemission from one group on 12 channels and photoemission from seven groups on silicon. Between channels, a change in the insulator's conduction edge over the channel's valence edge was 0.68 eV off (root mean square), where 0.5 was allowed and predicting no change gives 0.70. A change of insulator was 0.69 eV off for electrons, against 0.64, and 0.87 for holes, against 0.92. Without silica, both were about twice as far off as predicting no change. Against internal photoemission, the conduction edges of insulators other than silica lay 0.5 eV too low on silicon, on average, and 0.5 eV too high on germanium. Barriers for holes were 0.7 eV too high on average, and Al₂O₃'s and HfO₂'s on silicon 0.9 to 2.3 eV too high. Nine of the alloy channels weren't compared, SiGe among them. The channel's gap, which the barrier for electrons subtracts, is unchecked, as are the density, the permittivity and the bonds.", "properties": {}}, "caveats": ["The potential feels no long-range field, and it sets where the ions near the interface end up, and so the interface's dipole. Melting eight pairs again in r²SCAN moved their mean barriers by up to 0.7 eV, and the standard errors leave that out.", "A stack has a gap if r²SCAN gives it over 0.3 eV at its one k-point. The others are averaged in, and the mean is unsound if they are the majority.", "By our own rule, a cell is partly crystallised if its cations' strongest Bragg peak is over half a perfect crystal's. Glassy ones have 0.15 to 0.4 of it, and some lie between.", "The hybrid's gaps of these glasses can miss those of real films by about 2 eV either way. Silica's is 9.9 eV against a measured 8.9 (Afanas'ev and Stesmans, 2000)."], "this_stack": {"electron_barrier_ev": 3.116, "hole_barrier_ev": 3.39, "r2scan_gap_at_one_k_point_ev": 1.212}, "mean_of_all_stacks": {"electron_barrier_ev": 3.245, "hole_barrier_ev": 3.261, "percent_with_a_gap": 100.0}, "partly_crystallised": false, "strongest_bragg_peak_of_the_cations": 0.166, "mean_atom_of_the_channel_faces": {"bonds_to_insulator_anions": 2.5, "bonds_to_insulator_cations": 0.5, "bonds_along_the_face": 0.0, "share_with_under_four_bonds": 0.0}, "largest_force_left_ev_angstrom": 0.063, "quench_ps": 13.8, "structure_from_learned_potential": {"lattice_angstrom": [[12.012, 0.0, 0.0], [0.0, 12.012, 0.0], [0.0, 0.0, 31.975]], "sites_fractional": [["In", 0.9971, 0.9693, 0.4441], ["In", 0.2309, 0.2218, 0.4849], ["In", 0.9803, 0.4721, 0.4558], ["In", 0.2788, 0.7825, 0.48], ["In", 0.5116, 0.0008, 0.4736], ["In", 0.7276, 0.241, 0.4744], ["In", 0.5329, 0.5292, 0.4755], ["In", 0.7171, 0.7978, 0.4846], ["P", 0.1382, 0.3608, 0.4264], ["As", 0.3681, 0.1241, 0.4281], ["P", 0.1458, 0.8538, 0.4167], ["As", 0.3837, 0.6369, 0.4282], ["P", 0.6261, 0.3808, 0.426], ["As", 0.8731, 0.1367, 0.419], ["P", 0.6175, 0.8812, 0.4202], ["As", 0.8575, 0.6323, 0.4263], ["In", 0.0102, 0.2537, 0.3743], ["In", 0.2495, 0.0031, 0.3749], ["In", 0.9959, 0.7343, 0.3756], ["In", 0.2525, 0.5055, 0.3792], ["In", 0.5012, 0.2518, 0.3789], ["In", 0.7455, 0.0016, 0.3751], ["In", 0.5031, 0.7501, 0.3752], ["In", 0.7475, 0.5031, 0.3764], ["P", 0.125, 0.125, 0.3287], ["As", 0.375, 0.375, 0.3287], ["P", 0.125, 0.625, 0.3287], ["As", 0.375, 0.875, 0.3287], ["P", 0.625, 0.125, 0.3287], ["As", 0.875, 0.375, 0.3287], ["P", 0.625, 0.625, 0.3287], ["As", 0.875, 0.875, 0.3287], ["In", 0.004, 0.0, 0.2817], ["In", 0.246, 0.25, 0.2817], ["In", 0.004, 0.5, 0.2817], ["In", 0.246, 0.75, 0.2817], ["In", 0.504, 0.0, 0.2817], ["In", 0.746, 0.25, 0.2817], ["In", 0.504, 0.5, 0.2817], ["In", 0.746, 0.75, 0.2817], ["P", 0.125, 0.375, 0.2348], ["As", 0.375, 0.125, 0.2348], ["P", 0.125, 0.875, 0.2348], ["As", 0.375, 0.625, 0.2348], ["P", 0.625, 0.375, 0.2348], ["As", 0.875, 0.125, 0.2348], ["P", 0.625, 0.875, 0.2348], ["As", 0.875, 0.625, 0.2348], ["In", 0.004, 0.25, 0.1878], ["In", 0.246, 0.0, 0.1878], ["In", 0.004, 0.75, 0.1878], ["In", 0.246, 0.5, 0.1878], ["In", 0.504, 0.25, 0.1878], ["In", 0.746, 0.0, 0.1878], ["In", 0.504, 0.75, 0.1878], ["In", 0.746, 0.5, 0.1878], ["P", 0.125, 0.125, 0.1409], ["As", 0.375, 0.375, 0.1409], ["P", 0.125, 0.625, 0.1409], ["As", 0.375, 0.875, 0.1409], ["P", 0.625, 0.125, 0.1409], ["As", 0.875, 0.375, 0.1409], ["P", 0.625, 0.625, 0.1409], ["As", 0.875, 0.875, 0.1409], ["In", 0.0101, 0.9935, 0.0941], ["In", 0.2587, 0.2398, 0.095], ["In", 0.0004, 0.5063, 0.0964], ["In", 0.2473, 0.7539, 0.0945], ["In", 0.5161, 0.9909, 0.0903], ["In", 0.7546, 0.2377, 0.096], ["In", 0.5064, 0.5034, 0.0963], ["In", 0.7489, 0.7434, 0.0931], ["P", 0.1264, 0.3724, 0.0548], ["As", 0.3954, 0.1331, 0.0419], ["P", 0.1459, 0.8911, 0.0446], ["As", 0.3719, 0.6215, 0.0503], ["P", 0.6445, 0.3817, 0.0554], ["As", 0.8679, 0.1015, 0.0463], ["P", 0.6281, 0.8547, 0.0425], ["As", 0.8721, 0.6114, 0.0455], ["In", 0.0105, 0.2378, 0.0151], ["In", 0.241, 0.049, 0.993], ["In", 0.0102, 0.7533, 0.0127], ["In", 0.2531, 0.4757, 0.0079], ["In", 0.517, 0.2931, 0.0037], ["In", 0.7717, 0.9486, 0.9942], ["In", 0.4704, 0.7386, 0.9934], ["In", 0.7758, 0.4314, 0.9955], ["Al", 0.4888, 0.8492, 0.7431], ["O", 0.0842, 0.8843, 0.7553], ["O", 0.6951, 0.3111, 0.5361], ["O", 0.7372, 0.3155, 0.8026], ["O", 0.7268, 0.9074, 0.8558], ["O", 0.5514, 0.2573, 0.6704], ["O", 0.8017, 0.1437, 0.8456], ["O", 0.3776, 0.8564, 0.6532], ["Al", 0.2993, 0.5436, 0.8615], ["Al", 0.8768, 0.2415, 0.9267], ["Al", 0.8685, 0.8395, 0.582], ["O", 0.7169, 0.5654, 0.7468], ["O", 0.4965, 0.8623, 0.9531], ["O", 0.7751, 0.1877, 0.6807], ["O", 0.0025, 0.4617, 0.7287], ["Al", 0.0319, 0.2257, 0.7957], ["O", 0.6274, 0.1447, 0.7419], ["O", 0.049, 0.643, 0.9611], ["O", 0.6148, 0.9104, 0.7694], ["O", 0.5899, 0.5041, 0.8102], ["O", 0.2076, 0.0582, 0.7249], ["O", 0.1401, 0.1871, 0.9738], ["Al", 0.7109, 0.1503, 0.795], ["Al", 0.5005, 0.6437, 0.7873], ["O", 0.3642, 0.9229, 0.5061], ["O", 0.9815, 0.3284, 0.8333], ["O", 0.6411, 0.3415, 0.9588], ["O", 0.0563, 0.6011, 0.5795], ["O", 0.9272, 0.3782, 0.5127], ["O", 0.0988, 0.2121, 0.5337], ["O", 0.3358, 0.6, 0.675], ["Al", 0.1783, 0.1433, 0.5727], ["O", 0.1215, 0.1742, 0.6202], ["O", 0.019, 0.7732, 0.836], ["O", 0.6601, 0.6359, 0.4989], ["Al", 0.5465, 0.6001, 0.6096], ["O", 0.1496, 0.9822, 0.8693], ["O", 0.0688, 0.5347, 0.815], ["O", 0.6171, 0.6682, 0.6559], ["Al", 0.8444, 0.8418, 0.683], ["Al", 0.0868, 0.5633, 0.7608], ["O", 0.338, 0.3312, 0.6603], ["Al", 0.6534, 0.6577, 0.7086], ["O", 0.1693, 0.9353, 0.6656], ["O", 0.0335, 0.5724, 0.5048], ["Al", 0.1156, 0.2469, 0.9227], ["O", 0.5327, 0.5868, 0.9568], ["Al", 0.9798, 0.2837, 0.5505], ["O", 0.3943, 0.3942, 0.9793], ["Al", 0.5881, 0.9758, 0.5708], ["Al", 0.6843, 0.6018, 0.8431], ["Al", 0.2716, 0.0601, 0.8814], ["Al", 0.742, 0.8164, 0.8995], ["O", 0.7634, 0.3665, 0.7228], ["O", 0.2719, 0.4845, 0.5911], ["Al", 0.9667, 0.6287, 0.8343], ["O", 0.1999, 0.9913, 0.5706], ["Al", 0.3529, 0.5649, 0.5556], ["Al", 0.0925, 0.9131, 0.5481], ["O", 0.4397, 0.4891, 0.5248], ["Al", 0.7898, 0.1226, 0.5682], ["O", 0.1008, 0.8123, 0.9156], ["O", 0.7843, 0.9689, 0.6972], ["Al", 0.3385, 0.0067, 0.5501], ["O", 0.9936, 0.1691, 0.9082], ["O", 0.7146, 0.3573, 0.6221], ["O", 0.5432, 0.9387, 0.6998], ["Al", 0.1262, 0.4101, 0.7017], ["O", 0.3332, 0.8775, 0.733], ["Al", 0.4811, 0.9608, 0.6465], ["O", 0.9342, 0.8845, 0.9785], ["O", 0.972, 0.6689, 0.7649], ["O", 0.8067, 0.335, 0.8922], ["O", 0.9745, 0.5556, 0.8828], ["O", 0.61, 0.9181, 0.6219], ["Al", 0.6546, 0.2605, 0.7102], ["O", 0.3674, 0.2507, 0.7365], ["O", 0.028, 0.3972, 0.5815], ["O", 0.9221, 0.9733, 0.8913], ["O", 0.8151, 0.7508, 0.5441], ["O", 0.849, 0.909, 0.4749], ["Al", 0.4924, 0.1969, 0.8386], ["O", 0.3955, 0.628, 0.8331], ["O", 0.6345, 0.7118, 0.811], ["Al", 0.3372, 0.467, 0.6425], ["O", 0.1882, 0.7317, 0.628], ["O", 0.2014, 0.6747, 0.7481], ["O", 0.2051, 0.4726, 0.741], ["O", 0.9893, 0.8513, 0.6809], ["O", 0.6488, 0.1118, 0.5771], ["Al", 0.6565, 0.5788, 0.9265], ["O", 0.572, 0.1589, 0.4974], ["Al", 0.9654, 0.8633, 0.9246], ["Al", 0.4099, 0.2214, 0.6809], ["O", 0.1848, 0.2411, 0.7925], ["Al", 0.0228, 0.0618, 0.8679], ["Al", 0.2301, 0.1952, 0.7418], ["O", 0.8799, 0.2206, 0.5915], ["O", 0.1259, 0.7986, 0.5189], ["O", 0.6159, 0.9222, 0.5214], ["Al", 0.7252, 0.4188, 0.5705], ["Al", 0.8392, 0.2885, 0.8409], ["Al", 0.2986, 0.9666, 0.689], ["Al", 0.8561, 0.0987, 0.7164], ["Al", 0.4127, 0.5044, 0.943], ["O", 0.7807, 0.7349, 0.7129], ["O", 0.4908, 0.4781, 0.6362], ["O", 0.3473, 0.8661, 0.8774], ["O", 0.8247, 0.5263, 0.562], ["Al", 0.9638, 0.5038, 0.5472], ["O", 0.4407, 0.7897, 0.7918], ["O", 0.3097, 0.018, 0.934], ["Al", 0.9076, 0.3513, 0.7211], ["O", 0.7977, 0.0612, 0.765], ["Al", 0.5552, 0.3487, 0.6265], ["Al", 0.7782, 0.0341, 0.8857], ["O", 0.5339, 0.7033, 0.7342], ["O", 0.0203, 0.9998, 0.5141], ["Al", 0.6608, 0.0013, 0.7291], ["O", 0.2756, 0.5605, 0.952], ["Al", 0.5776, 0.2217, 0.5472], ["O", 0.2179, 0.6581, 0.881], ["Al", 0.0663, 0.4375, 0.8623], ["Al", 0.9254, 0.6155, 0.9288], ["Al", 0.2695, 0.2741, 0.8388], ["O", 0.2279, 0.8129, 0.8157], ["Al", 0.3661, 0.877, 0.931], ["O", 0.0162, 0.0981, 0.8172], ["O", 0.3045, 0.152, 0.5411], ["O", 0.6431, 0.4924, 0.8828], ["O", 0.5942, 0.1126, 0.8235], ["Al", 0.827, 0.274, 0.6402], ["O", 0.1411, 0.2651, 0.7058], ["O", 0.4099, 0.6559, 0.5973], ["Al", 0.1885, 0.6861, 0.9356], ["O", 0.671, 0.6926, 0.8924], ["O", 0.2619, 0.6447, 0.5259], ["Al", 0.7157, 0.6342, 0.5505], ["O", 0.7927, 0.5581, 0.9492], ["O", 0.8072, 0.805, 0.6307], ["O", 0.8328, 0.8135, 0.786], ["O", 0.951, 0.3087, 0.6683], ["Al", 0.8758, 0.0024, 0.5139], ["Al", 0.8188, 0.6681, 0.7646], ["Al", 0.1193, 0.6597, 0.5345], ["O", 0.0135, 0.8607, 0.5916], ["Al", 0.6626, 0.784, 0.6254], ["O", 0.4474, 0.9984, 0.5863], ["O", 0.3908, 0.075, 0.6693], ["Al", 0.0588, 0.1987, 0.6668], ["O", 0.4998, 0.2848, 0.584], ["Al", 0.0918, 0.8312, 0.639], ["Al", 0.3598, 0.7742, 0.8355], ["O", 0.2077, 0.2001, 0.8848], ["O", 0.6222, 0.7178, 0.581], ["O", 0.8931, 0.3118, 0.9748], ["O", 0.6257, 0.5202, 0.5741], ["O", 0.9916, 0.0828, 0.6934], ["O", 0.8734, 0.7511, 0.9131], ["O", 0.7532, 0.1527, 0.9246], ["Al", 0.3021, 0.5778, 0.7278], ["Al", 0.5272, 0.426, 0.8558], ["O", 0.5689, 0.3583, 0.7447], ["O", 0.4145, 0.4743, 0.8894], ["O", 0.2229, 0.417, 0.8508], ["O", 0.4128, 0.5236, 0.7587], ["O", 0.2888, 0.7783, 0.9603], ["O", 0.8229, 0.6047, 0.8205], ["O", 0.0776, 0.3811, 0.9141], ["Al", 0.0794, 0.9695, 0.7076], ["Al", 0.1477, 0.8251, 0.8624], ["Al", 0.6829, 0.4275, 0.7674], ["Al", 0.3279, 0.7207, 0.6384], ["Al", 0.6979, 0.8478, 0.8064], ["Al", 0.674, 0.2797, 0.9104], ["O", 0.3613, 0.1386, 0.8467], ["O", 0.5575, 0.2868, 0.8772], ["O", 0.8322, 0.9785, 0.5671], ["O", 0.8315, 0.141, 0.5161], ["O", 0.4234, 0.3299, 0.8177], ["Al", 0.98, 0.8129, 0.7841], ["O", 0.9425, 0.2374, 0.7522], ["Al", 0.1276, 0.4895, 0.604], ["O", 0.1574, 0.4712, 0.6558], ["Al", 0.2213, 0.8169, 0.7613], ["Al", 0.4328, 0.3729, 0.7616], ["O", 0.7349, 0.9353, 0.9315]]}, "structure_after_r2scan": {"lattice_angstrom": [[12.012, 0.0, 0.0], [0.0, 12.012, 0.0], [0.0, 0.0, 31.975]], "sites_fractional": [["In", 0.99, 0.9668, 0.4448], ["In", 0.2178, 0.2237, 0.4842], ["In", 0.9722, 0.4703, 0.4515], ["In", 0.2652, 0.7798, 0.4797], ["In", 0.5052, 0.0073, 0.4717], ["In", 0.7421, 0.2607, 0.4768], ["In", 0.5217, 0.528, 0.4741], ["In", 0.7033, 0.8037, 0.4849], ["P", 0.1362, 0.3632, 0.4254], ["As", 0.3605, 0.1291, 0.4283], ["P", 0.1389, 0.8532, 0.4161], ["As", 0.3768, 0.6396, 0.4274], ["P", 0.6246, 0.3827, 0.4262], ["As", 0.8718, 0.1394, 0.4205], ["P", 0.6122, 0.8846, 0.419], ["As", 0.8515, 0.6349, 0.4254], ["In", 0.0095, 0.2523, 0.3745], ["In", 0.2481, 0.0022, 0.3757], ["In", 0.9926, 0.7322, 0.3753], ["In", 0.2527, 0.5063, 0.3791], ["In", 0.5009, 0.2517, 0.3801], ["In", 0.7453, 0.003, 0.376], ["In", 0.5017, 0.7489, 0.3753], ["In", 0.7442, 0.5023, 0.3762], ["P", 0.125, 0.125, 0.3287], ["As", 0.375, 0.375, 0.3287], ["P", 0.125, 0.625, 0.3287], ["As", 0.375, 0.875, 0.3287], ["P", 0.625, 0.125, 0.3287], ["As", 0.875, 0.375, 0.3287], ["P", 0.625, 0.625, 0.3287], ["As", 0.875, 0.875, 0.3287], ["In", 0.004, 0.0, 0.2817], ["In", 0.246, 0.25, 0.2817], ["In", 0.004, 0.5, 0.2817], ["In", 0.246, 0.75, 0.2817], ["In", 0.504, 0.0, 0.2817], ["In", 0.746, 0.25, 0.2817], ["In", 0.504, 0.5, 0.2817], ["In", 0.746, 0.75, 0.2817], ["P", 0.125, 0.375, 0.2348], ["As", 0.375, 0.125, 0.2348], ["P", 0.125, 0.875, 0.2348], ["As", 0.375, 0.625, 0.2348], ["P", 0.625, 0.375, 0.2348], ["As", 0.875, 0.125, 0.2348], ["P", 0.625, 0.875, 0.2348], ["As", 0.875, 0.625, 0.2348], ["In", 0.004, 0.25, 0.1878], ["In", 0.246, 0.0, 0.1878], ["In", 0.004, 0.75, 0.1878], ["In", 0.246, 0.5, 0.1878], ["In", 0.504, 0.25, 0.1878], ["In", 0.746, 0.0, 0.1878], ["In", 0.504, 0.75, 0.1878], ["In", 0.746, 0.5, 0.1878], ["P", 0.125, 0.125, 0.1409], ["As", 0.375, 0.375, 0.1409], ["P", 0.125, 0.625, 0.1409], ["As", 0.375, 0.875, 0.1409], ["P", 0.625, 0.125, 0.1409], ["As", 0.875, 0.375, 0.1409], ["P", 0.625, 0.625, 0.1409], ["As", 0.875, 0.875, 0.1409], ["In", 0.0064, 0.9954, 0.0934], ["In", 0.255, 0.2421, 0.0942], ["In", 0.9959, 0.5098, 0.0959], ["In", 0.2441, 0.7562, 0.0937], ["In", 0.5114, 0.993, 0.0902], ["In", 0.7517, 0.2399, 0.0953], ["In", 0.5017, 0.5075, 0.0958], ["In", 0.7452, 0.7462, 0.0925], ["P", 0.1164, 0.3702, 0.0538], ["As", 0.3855, 0.1304, 0.0399], ["P", 0.1372, 0.8889, 0.0425], ["As", 0.362, 0.6182, 0.0482], ["P", 0.6347, 0.3806, 0.0543], ["As", 0.8585, 0.0987, 0.0451], ["P", 0.6168, 0.8526, 0.0415], ["As", 0.8618, 0.6082, 0.0441], ["In", 0.9984, 0.2373, 0.0134], ["In", 0.2274, 0.0467, 0.9913], ["In", 0.9981, 0.7516, 0.0109], ["In", 0.239, 0.4731, 0.0056], ["In", 0.5025, 0.2927, 0.003], ["In", 0.7578, 0.9474, 0.9924], ["In", 0.4587, 0.7347, 0.9909], ["In", 0.7599, 0.425, 0.9929], ["Al", 0.4691, 0.843, 0.7413], ["O", 0.064, 0.8761, 0.7542], ["O", 0.6917, 0.3105, 0.5388], ["O", 0.7151, 0.3088, 0.8002], ["O", 0.7061, 0.9, 0.8539], ["O", 0.5309, 0.2475, 0.6653], ["O", 0.7761, 0.1365, 0.843], ["O", 0.3564, 0.8496, 0.6506], ["Al", 0.2798, 0.5391, 0.8598], ["Al", 0.8576, 0.2331, 0.9254], ["Al", 0.8506, 0.8346, 0.5809], ["O", 0.6943, 0.5586, 0.7439], ["O", 0.4834, 0.8567, 0.9497], ["O", 0.7641, 0.1863, 0.6783], ["O", 0.9775, 0.4568, 0.7265], ["Al", 0.0112, 0.2174, 0.7948], ["O", 0.6069, 0.1402, 0.7361], ["O", 0.0325, 0.6371, 0.9591], ["O", 0.5961, 0.9035, 0.7668], ["O", 0.5674, 0.4969, 0.8075], ["O", 0.1883, 0.0515, 0.7239], ["O", 0.125, 0.1826, 0.9715], ["Al", 0.6882, 0.1454, 0.7919], ["Al", 0.478, 0.6399, 0.786], ["O", 0.3491, 0.9225, 0.5035], ["O", 0.9588, 0.3207, 0.8312], ["O", 0.6235, 0.336, 0.9565], ["O", 0.0368, 0.5881, 0.5771], ["O", 0.9045, 0.3672, 0.5044], ["O", 0.0819, 0.2064, 0.5304], ["O", 0.3084, 0.5926, 0.6723], ["Al", 0.1597, 0.137, 0.5704], ["O", 0.1088, 0.1673, 0.6187], ["O", 0.9966, 0.7611, 0.8327], ["O", 0.6457, 0.639, 0.4953], ["Al", 0.5237, 0.5951, 0.6062], ["O", 0.131, 0.9697, 0.8665], ["O", 0.045, 0.5259, 0.8121], ["O", 0.5924, 0.661, 0.6532], ["Al", 0.8225, 0.8359, 0.6812], ["Al", 0.0634, 0.5566, 0.7581], ["O", 0.3374, 0.3159, 0.6493], ["Al", 0.6294, 0.6501, 0.7062], ["O", 0.1482, 0.9275, 0.6648], ["O", 0.0161, 0.5657, 0.5024], ["Al", 0.0969, 0.2373, 0.9204], ["O", 0.5155, 0.5822, 0.9534], ["Al", 0.9513, 0.2658, 0.544], ["O", 0.3791, 0.3908, 0.977], ["Al", 0.5713, 0.9733, 0.57], ["Al", 0.6631, 0.5944, 0.8405], ["Al", 0.2569, 0.0433, 0.8779], ["Al", 0.7219, 0.8092, 0.8978], ["O", 0.7434, 0.3598, 0.7214], ["O", 0.2487, 0.4755, 0.5861], ["Al", 0.9435, 0.618, 0.8327], ["O", 0.1859, 0.9848, 0.5696], ["Al", 0.3336, 0.5589, 0.5526], ["Al", 0.0795, 0.9038, 0.5485], ["O", 0.4215, 0.486, 0.5212], ["Al", 0.78, 0.1167, 0.5715], ["O", 0.0783, 0.8042, 0.9131], ["O", 0.7637, 0.9643, 0.6942], ["Al", 0.323, 0.0028, 0.5484], ["O", 0.9737, 0.1597, 0.9071], ["O", 0.7264, 0.3711, 0.6244], ["O", 0.5231, 0.9304, 0.6976], ["Al", 0.0949, 0.4001, 0.6978], ["O", 0.3121, 0.869, 0.731], ["Al", 0.4612, 0.953, 0.645], ["O", 0.9183, 0.8802, 0.9766], ["O", 0.9492, 0.6618, 0.7604], ["O", 0.7866, 0.3258, 0.8906], ["O", 0.9545, 0.5478, 0.8811], ["O", 0.5911, 0.9121, 0.6203], ["Al", 0.6367, 0.2568, 0.7047], ["O", 0.3457, 0.2492, 0.7333], ["O", 0.0032, 0.3844, 0.5744], ["O", 0.904, 0.9655, 0.8882], ["O", 0.7968, 0.75, 0.5418], ["O", 0.8337, 0.9197, 0.474], ["Al", 0.4716, 0.1908, 0.8362], ["O", 0.376, 0.6268, 0.8321], ["O", 0.6132, 0.705, 0.8086], ["Al", 0.3029, 0.462, 0.6397], ["O", 0.1664, 0.7262, 0.6252], ["O", 0.1798, 0.669, 0.7472], ["O", 0.1782, 0.4682, 0.735], ["O", 0.9677, 0.8434, 0.6799], ["O", 0.6374, 0.107, 0.5748], ["Al", 0.6396, 0.5708, 0.9238], ["O", 0.5812, 0.1619, 0.4932], ["Al", 0.9447, 0.8576, 0.9229], ["Al", 0.3929, 0.2083, 0.6813], ["O", 0.1638, 0.235, 0.7908], ["Al", 0.0079, 0.0538, 0.8666], ["Al", 0.21, 0.1887, 0.7408], ["O", 0.8733, 0.2081, 0.5946], ["O", 0.1092, 0.7908, 0.5182], ["O", 0.5974, 0.9222, 0.5202], ["Al", 0.7094, 0.4203, 0.5745], ["Al", 0.8161, 0.2806, 0.8393], ["Al", 0.2779, 0.9582, 0.6877], ["Al", 0.8367, 0.0932, 0.714], ["Al", 0.3956, 0.4998, 0.9404], ["O", 0.7558, 0.7288, 0.7099], ["O", 0.4569, 0.4751, 0.6296], ["O", 0.3413, 0.8784, 0.8737], ["O", 0.8053, 0.5245, 0.5565], ["Al", 0.9422, 0.4953, 0.543], ["O", 0.4202, 0.7865, 0.7899], ["O", 0.2921, 0.0135, 0.9321], ["Al", 0.8861, 0.3433, 0.7211], ["O", 0.7754, 0.0568, 0.7621], ["Al", 0.4761, 0.332, 0.6236], ["Al", 0.7603, 0.0264, 0.8836], ["O", 0.5103, 0.6959, 0.7321], ["O", 0.0131, 0.9922, 0.5133], ["Al", 0.6408, 0.9957, 0.7268], ["O", 0.258, 0.5556, 0.9486], ["Al", 0.5755, 0.2194, 0.5439], ["O", 0.197, 0.6552, 0.8781], ["Al", 0.046, 0.4295, 0.86], ["Al", 0.9081, 0.6097, 0.9276], ["Al", 0.2465, 0.2645, 0.8379], ["O", 0.2095, 0.8074, 0.8152], ["Al", 0.3523, 0.8749, 0.9284], ["O", 0.9957, 0.09, 0.816], ["O", 0.2861, 0.1465, 0.5389], ["O", 0.6242, 0.4851, 0.8799], ["O", 0.568, 0.1059, 0.8173], ["Al", 0.8223, 0.276, 0.6398], ["O", 0.13, 0.2579, 0.7028], ["O", 0.3866, 0.6535, 0.5937], ["Al", 0.17, 0.6815, 0.9332], ["O", 0.6531, 0.6848, 0.8895], ["O", 0.2432, 0.6354, 0.5215], ["Al", 0.6966, 0.6313, 0.5476], ["O", 0.7752, 0.5513, 0.9469], ["O", 0.7865, 0.7991, 0.6287], ["O", 0.8108, 0.8057, 0.783], ["O", 0.9458, 0.3066, 0.669], ["Al", 0.8701, 0.0064, 0.5143], ["Al", 0.7961, 0.6607, 0.7617], ["Al", 0.1018, 0.6512, 0.5331], ["O", 0.9951, 0.8541, 0.5908], ["Al", 0.6418, 0.7769, 0.6236], ["O", 0.4308, 0.9959, 0.585], ["O", 0.3701, 0.066, 0.6682], ["Al", 0.0452, 0.1884, 0.6654], ["O", 0.4803, 0.2768, 0.5755], ["Al", 0.0705, 0.8238, 0.6388], ["Al", 0.3432, 0.7752, 0.8346], ["O", 0.1824, 0.1852, 0.8813], ["O", 0.6019, 0.7152, 0.5782], ["O", 0.877, 0.3054, 0.9727], ["O", 0.6067, 0.5187, 0.5711], ["O", 0.9735, 0.0753, 0.6917], ["O", 0.854, 0.7443, 0.9114], ["O", 0.734, 0.1442, 0.9228], ["Al", 0.2782, 0.5725, 0.7259], ["Al", 0.508, 0.4181, 0.8536], ["O", 0.5467, 0.3553, 0.7396], ["O", 0.3956, 0.4686, 0.8866], ["O", 0.2036, 0.4107, 0.8483], ["O", 0.3874, 0.5177, 0.7571], ["O", 0.2734, 0.7735, 0.9551], ["O", 0.8015, 0.5956, 0.8173], ["O", 0.0593, 0.3711, 0.911], ["Al", 0.0599, 0.9622, 0.7073], ["Al", 0.1212, 0.8121, 0.8599], ["Al", 0.6605, 0.4206, 0.7647], ["Al", 0.306, 0.715, 0.6359], ["Al", 0.6772, 0.8411, 0.8045], ["Al", 0.6543, 0.2708, 0.9088], ["O", 0.3405, 0.1335, 0.8442], ["O", 0.5392, 0.2783, 0.8747], ["O", 0.8185, 0.974, 0.5654], ["O", 0.8425, 0.1501, 0.5212], ["O", 0.4062, 0.3241, 0.8152], ["Al", 0.9578, 0.8028, 0.7813], ["O", 0.9258, 0.2291, 0.7505], ["Al", 0.1041, 0.4713, 0.5988], ["O", 0.143, 0.4485, 0.6505], ["Al", 0.2021, 0.8103, 0.761], ["Al", 0.4141, 0.369, 0.7602], ["O", 0.7195, 0.9281, 0.9297]]}, "definitions": "The barrier for holes is the channel's valence edge less the insulator's, and that for electrons is the insulator's conduction edge less the channel's. By our own rule, the glass's valence edge passes over one filled level for every 20 anions, which in oxides usually puts it 0.2 to 0.7 eV under the highest, and with nitrogen can put it further. Its conduction edge passes over up to as many empty levels that are spread over fewer than ten atoms.", "run_times": ["r²SCAN and HSE06 on the channel's crystal in our DFT code (8 atoms): 118 s on 16 vCPUs (AMD EPYC).", "melt, quench and vibrations of the glass with PET-MAD, 6 runs (125 atoms): 1,840 to 2,189 s each on 4 vCPUs (Intel Xeon).", "r²SCAN relaxation of the glass in our DFT code, 6 runs (125 atoms): 111 to 282 s each on 16 vCPUs (AMD EPYC, Intel Xeon).", "levels of the glass in our DFT code, once with HSE06 and twice with dielectric-dependent PBE0, 6 runs (125 atoms): 141 to 354 s each on 16 vCPUs (AMD EPYC, Intel Xeon).", "melt and quench of the insulator on the channel with PET-MAD, 10 runs (275 atoms): 788 to 2,687 s each on 16 vCPUs (AMD EPYC, Intel Xeon).", "r²SCAN relaxation of the stack in our DFT code, 10 runs (275 atoms): 160 to 617 s each on 16 vCPUs (AMD EPYC, Intel Xeon)."]}